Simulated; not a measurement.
{"step": "cyclo[C(CH2CH3)CH2CH2CHCH]* → EtCpH* + H*", "abbreviations": {"EtCpH": "1-ethylcyclopentadiene, C7H10"}, "face": "NiAl(110)", "about": "Part of a network of reactions for the thermal atomic layer deposition of NiAl on itself. The slab was cut from the crystal at rev-vdW-DF2's lattice (a = 2.881 Å), and is 6.2 Å thick, with its lowest 50% of atoms held and Al and Ni outermost. In rev-vdW-DF2 it had the lowest surface energy of 8 endings of 5 low-index faces that aren't polar, each in its smallest cell, at chemical potentials midway between those of the film's equilibria with its two neighbouring solids. In rev-vdW-DF2's tests of this slab with Cl, CO and an adatom, a finer k-mesh than the energies' moved an energy of adsorption by up to 0.02 eV (1.2%), a wider cell (where the site was the same) by 0.01 eV (1.1%), and more held layers by 0.04 eV (2.9%), where the percentages are of those energies' mean size.", "method": "Plane-wave PAW DFT in our DFT code. rev-vdW-DF2 made the structures and vibrations, from starts that learned potentials proposed, and r²SCAN+rVV10, optB88-vdW and RPBE are single points on those structures. optB88-vdW is close kin to rev-vdW-DF2, so their agreement shows little, and RPBE has no dispersion, so it binds large fragments too weakly. A star marks what is adsorbed. Each fragment is alone in its cell on a clean face, where a film that grows is crowded and rough. Energies are electronic, with no zero-point energy unless they say so. The slab is Al32Ni32, with its lowest 32 atoms held, in a cell of 0.94 nm² by 25 Å, with a dipole correction. Its k-mesh is 2×2 shifted for structures and 3×3 for energies, which are extrapolated from a Gaussian smearing of 0.2 eV. Each energy had a search for lower electronic states. rev-vdW-DF2's also tested for a magnet, and the other methods have spin only where it found one. Wavenumbers are with the slab held still, so by the reduced mass the stretch of a bond to one of its atoms is too low, by up to about half where that atom is much the lighter. Reactants and products are each at their lowest found, and apart, from runs that aren't among those timed here. Atoms count as bonded within 1.22 times the sum of their covalent radii plus 0.1 Å, and hollows of different stacking aren't told apart.", "search": "The learned potential PET-MAD began 18 scans and 40 guesses with the bonds half made, and refined the lowest, which it also tried at 24 other places. Another learned potential climbed from 32 copies of the lowest tops. DFT tried 3 of the lowest paths, and a lower one may exist. Moves between sites and conformers are taken to be faster than the step. One calculator jumped between all these structures, which is the likely cause of any warning on its trajectory's energy.", "known_errors": ["Against 15 barriers of small molecules on Ru, Rh, Ir and NiAl, derived from measurements (three are those of functionals that match molecular beams, one of them RPBE), the mean absolute error was 0.41 eV (46% of the mean size) in rev-vdW-DF2, 0.50 (55%) in r²SCAN+rVV10, 0.35 (39%) in optB88-vdW and 0.16 (18%) in RPBE. On average rev-vdW-DF2 put the 7 from the gas 0.56 eV (77%) too low, the 5 splittings on the surface 0.29 eV (31%) too low and the 3 recombinations 0.28 eV (22%) too high. In rev-vdW-DF2, 29 differences between them of over 0.2 eV (0.87 on average) were 58% off, and 86% had the right sign. So rev-vdW-DF2 missed our pass mark (0.2 eV and 25%, with differences under 50% off and 85% right in sign). RPBE met it. Trends between faces are barely tested. No measured case had a halogen, a precursor or a large ligand, or was on Mo or a silicide.", "A random 162 steps were searched again on PET-MAD alone, about three times as hard and from another seed. In rev-vdW-DF2 its top was over 0.1 eV lower (about 14% of a typical barrier) in 24, and that much higher in 11. Only 10 of the lower ones were converged saddles that lead to the products, and those were at most 0.5 eV lower.", "As a test of the program alone, VASP made r²SCAN+rVV10 single points on the same structures for 1099 steps of smaller fragments without spin. Its barriers differed from our DFT code's by a mean 0.004 eV (0.6% of their mean size), and by at most 0.03."], "outcome": "The top is a saddle that was converged on DFT's forces, with a negative curvature along its mode. DFT relaxations from its two sides gave the structures before and after it. Those could stop at 0.05 eV/Å, so either may be a shelf and no true minimum.", "top_above_the_reactants_eV": {"rev-vdW-DF2": 0.65, "r²SCAN+rVV10": 0.63, "optB88-vdW": 0.7, "RPBE": 0.57, "range": "0.13 eV, 20% of their mean size (0.07 eV without RPBE)"}, "reaction_energy_eV": {"rev-vdW-DF2": 0.0, "r²SCAN+rVV10": -0.2, "optB88-vdW": 0.15, "RPBE": 0.17, "range": "0.37 eV, 285% of their mean size (0.35 eV without RPBE)", "signs": "differ"}, "rates": {"about": "By transition-state theory, at kT/h over the highest in free energy of the top and the two sides, with no tunnelling, diffusion or count of equivalent paths. Where two fragments meet, a constant is per site, and is to be multiplied by both coverages. The adsorbate's atoms vibrate harmonically on a rigid slab, with imaginary modes and those under 50 cm⁻¹ raised to that, which understates the entropy of what is loosely bound.", "°C": [200, 300, 400], "forward": {"rev-vdW-DF2_zero_point_change_to_the_top_eV": -0.18, "rev-vdW-DF2_prefactor_over_the_top_at_300_°C_per_s": "2.7e+13", "log10_rate_constant_per_s": {"rev-vdW-DF2": [8.3, 9.3, 10.0], "r²SCAN+rVV10": [8.5, 9.5, 10.1], "optB88-vdW": [7.8, 8.8, 9.6], "RPBE": [9.2, 10.0, 10.6], "range": [1.4, 1.2, 1.0], "range_without_RPBE": [0.7, 0.7, 0.5]}}, "backward": {"rev-vdW-DF2_zero_point_change_to_the_top_eV": -0.04, "rev-vdW-DF2_prefactor_over_the_top_at_300_°C_per_s": "2.7e+13", "log10_rate_constant_per_s": {"rev-vdW-DF2": [6.9, 8.1, 8.9], "r²SCAN+rVV10": [5.0, 6.5, 7.6], "optB88-vdW": [7.9, 8.9, 9.6], "RPBE": [9.5, 10.3, 10.8], "range": [4.5, 3.8, 3.2], "range_without_RPBE": [2.9, 2.4, 2.0]}}}, "in_rev-vdW-DF2": {"apart": {"cyclo[C(CH2CH3)CH2CH2CHCH]*": "C to 1 Al", "EtCpH*": "C to 1 Ni (×2)", "H*": "H to 1 Al and 2 Ni"}, "along_the_path": {"before": {"eV_against_the_top_on_the_structures_mesh": -0.38, "parting_C13–H14_Å": 1.12, "bonded": "C to 1 Al"}, "top": {"eV_against_the_top_on_the_structures_mesh": 0.0, "parting_C13–H14_Å": 1.59, "bonded": "H to 1 Ni"}, "after": {"eV_against_the_top_on_the_structures_mesh": -0.36, "parting_C13–H14_Å": 2.78, "bonded": "H to 1 Al and 1 Ni"}}, "at_the_top": {"bonds_to_the_slab_Å": {"H14–Ni(s)": [1.6]}, "own_bonds_Å": {"C1–C5": 1.52, "C5–C8": 1.49, "C8–C9": 1.38, "C9–C11": 1.43, "C11–C13": 1.39, "C8–C16": 1.5, "C13–C16": 1.51}, "bader_charge_e": 0.01, "bader_charges_e": {"C1": 0.02, "C5": 0.05, "C8": -0.05, "C9": -0.05, "C11": -0.04, "C13": -0.05, "C16": 0.01}, "work_function_eV": {"clean": 4.89, "with_it": 3.96}, "d_band_centre_of_the_bonded_atoms_when_clean_eV": -1.53, "largest_move_of_a_slab_atom_Å": 0.07, "wavenumbers_cm-1": "485i 30 43 53 66 109 126 187 208 251 303 381 404 485 603 664 687 740 804 821 861 877 880 940 970 1020 1025 1050 1056 1090 1135 1171 1231 1235 1254 1328 1351 1359 1369 1396 1440 1442 1453 1526 2829 2898 2904 2922 2938 2987 3009 3095 3108 3120", "structure_Å": "C1 0.00 0.00 3.60; H2 -0.04 0.68 4.47; H3 -0.81 -0.73 3.70; H4 -0.19 0.59 2.69; C5 1.35 -0.70 3.51; H6 1.52 -1.32 4.42; H7 1.34 -1.44 2.68; C8 2.52 0.20 3.34; C9 2.54 1.58 3.28; H10 1.66 2.23 3.30; C11 3.89 2.05 3.22; H12 4.18 3.10 3.20; C13 4.75 0.97 3.07; H14 4.83 0.87 1.48; H15 5.83 1.02 3.21; C16 3.94 -0.28 3.34; H17 4.12 -1.12 2.65; H18 4.20 -0.65 4.36; Ni(s) 5.03 0.73 -0.11"}}, "run_times": ["a search for a fragment's poses with the learned potential PET-MAD (82 atoms): 695 s on 16 vCPUs (AMD EPYC).", "a search for a step's saddles with the learned potential PET-MAD (82 atoms): 510 s on 16 vCPUs (AMD EPYC).", "rev-vdW-DF2 search for a saddle and its ends in our DFT code, with the learned potential PET-MAD choosing the steps (82 atoms): 772 s on 16 vCPUs (AMD EPYC).", "rev-vdW-DF2 relaxation of a slab in our DFT code (64 atoms): 23 s on 16 vCPUs (AMD EPYC).", "rev-vdW-DF2 single point on a slab in our DFT code, with a search for lower electronic states, 3 runs (64 to 82 atoms): 12 to 304 s each on 16 vCPUs (AMD EPYC).", "r²SCAN+rVV10 single point on a slab in our DFT code, with a search for lower electronic states, 2 runs (64 to 82 atoms): 68 to 154 s each on 16 vCPUs (AMD EPYC).", "optB88-vdW single point on a slab in our DFT code, with a search for lower electronic states, 2 runs (64 to 82 atoms): 25 to 43 s each on 16 vCPUs (AMD EPYC).", "RPBE single point on a slab in our DFT code, with a search for lower electronic states, 2 runs (64 to 82 atoms): 17 to 40 s each on 16 vCPUs (AMD EPYC, Intel Xeon).", "searches for saddles and their ends with a learned potential, and not DFT (82 atoms): 10 s on one shared H100.", "rev-vdW-DF2 force constants of an adsorbate by finite differences in our DFT code, 3 runs (82 atoms): 470 to 578 s each on 16 vCPUs (AMD EPYC)."]}